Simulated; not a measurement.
{"formula": "Sc12Ni6Al", "space_group": "Im-3", "property": "Bader charges", "method": {"name": "r²SCAN, with Bader's analysis of the density", "program": "our DFT code", "known_error": "In our tests on over 100 crystals, our DFT code's and VASP's mean charges of an element differed by 0.01 e in the median, and by about 0.3 e at most, in perchlorates, where our DFT code's match a calculation with all the electrons."}, "notes": ["A Bader charge is not an oxidation state: in a salt it's usually smaller, and in an alloy it also counts how the atoms share the space.", "Our own script averages the atoms' charges, and gives any maximum of the density on a bond between two like atoms of a non-metal or metalloid to those atoms.", "Electrons between the atoms, as in an electride, count as an atom's unless the density has a maximum there."], "caution": "The crystal's structure or ground state is in some doubt; see the notes after the results.", "structure": {"cell": {"a": 8.983}, "sites": [["Sc", "24g", 0, 0.1885, 0.2964], ["Ni", "12e", 0.1295, 0, 0.5], ["Al", "2a", 0, 0, 0]], "relaxed_in": "r²SCAN", "starting_structure": "a calculated one from the Alexandria database"}, "values": {"mean_charges_e": {"Sc": 1.25, "Ni": -1.9, "Al": -2.67}, "mean_basin_volumes_Å3": {"Sc": 14.1, "Ni": 24.1, "Al": 39.7}, "electrons_outside_the_atoms_per_formula_unit": 0.98}, "ground_state": {"method": "r²SCAN", "program": "our DFT code", "energy_above_hull_meV_per_atom": 22, "magnetic_order": "ferromagnetic", "kind_of_order_is_decided_in_this_method": false}, "notes_on_the_results": {"notes": ["The density has maxima away from the nuclei, whose 0.98 electrons per formula unit belong to no atom.", "The basins leave out 3% of the cell, where the density is under 0.001 electrons per bohr³ or belongs to no atom.", "The remaining notes are on the crystal's structure and ground state.", "The magnetic order is undecided, since the lowest states are too close to rank with confidence. DFT often gives a metal weak moments that the real one lacks, so this one's may not be real."]}, "run_times": {"this_property": ["Our DFT code, r²SCAN single point with Bader charges (19 atoms, 256 k-points, spin-polarised): 42 s on 16 vCPUs (AMD EPYC)."]}}